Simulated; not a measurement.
{"formula": "Ag3Ga2Sn2", "space_group": "P-1", "property": "Bader charges", "method": {"name": "r²SCAN, with Bader's analysis of the density", "program": "our DFT code", "known_error": "In our tests on over 100 crystals, our DFT code's and VASP's mean charges of an element differed by 0.01 e in the median, and by about 0.3 e at most, in perchlorates, where our DFT code's match a calculation with all the electrons."}, "notes": ["Sites are numbered by element in the order of the structure's list, and are given only where an element's atoms differ by 0.05 e or more.", "A Bader charge is not an oxidation state: in a salt it's usually smaller, and in an alloy it also counts how the atoms share the space.", "Our own script averages the atoms' charges, and gives any maximum of the density on a bond between two like atoms of a non-metal or metalloid to those atoms.", "Electrons between the atoms, as in an electride, count as an atom's unless the density has a maximum there.", "The values leave out spin–orbit coupling.", "The remaining notes are on the crystal's structure and ground state.", "r²SCAN puts grey tin, the reference for Sn, about 0.1 eV per atom too far below white tin, the metal (against the real difference in Mehl et al., arXiv:2010.07168). So a metal's formation energy can be about 0.1 eV too high for each Sn atom, as our fit to measured intermetallics also finds, with a wide scatter. That changes its energy above the hull only where elemental Sn is a competing phase."], "caution": "The crystal's structure or ground state is in some doubt; see the notes after the results.", "structure": {"cell": {"a": 4.815, "b": 5.742, "c": 5.971, "alpha": 101.27, "beta": 110.19, "gamma": 98.28}, "sites": [["Ag", "1a", 0, 0, 0], ["Ag", "2i", 0.0058, 0.5108, 0.7575], ["Ga", "2i", 0.5166, 0.2976, 0.3352], ["Sn", "2i", 0.4576, 0.2112, 0.7942]], "relaxed_in": "r²SCAN", "starting_structure": "a calculated one from the Alexandria database"}, "values": {"mean_charges_e": {"Ag": -0.21, "Ga": 0.1, "Sn": 0.21}, "charges_of_unlike_sites_e": {"Ag1": -0.15, "Ag2": -0.24}, "mean_basin_volumes_Å3": {"Ag": 20.6, "Ga": 17.7, "Sn": 25.4}}, "ground_state": {"method": "r²SCAN", "program": "our DFT code", "energy_above_hull_meV_per_atom": 132, "magnetic_order": "none"}, "notes_on_the_results": {"notes": ["The remaining notes are on the crystal's structure and ground state.", "The crystal's relaxation moved far from the starting structure."]}, "run_times": {"this_property": ["Our DFT code, r²SCAN single point with Bader charges (7 atoms, 672 k-points): 19 s on 16 vCPUs (AMD EPYC)."]}}